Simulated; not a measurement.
{"reaction": "[Ga(HO₂)(H₂O)₅]²⁺ + HO₂⁻ ⇌ [Ga(HO₂)₂(H₂O)₄]⁺ + H₂O", "what": "Binding of HO₂⁻, to give Ga(III) with 2 × peroxide, at a net charge of +1", "ligand": {"name": "peroxide", "as_a_neutral_molecule": "H₂O₂", "SMILES_without_its_movable_protons,_and_with_its_donors_numbered": "[O-:1][O-:2]"}, "about": "An equilibrium in water at 25 °C and infinite dilution, of the sort that decides what wet etches, cleans and polishes dissolve and keep in solution. A complex here has one central atom, and is given in its lowest form found, with whatever number of bound waters that has. Ions and ligands are crossed to fill series, so many of these species would really precipitate, polymerise or react further, or form too slowly to be seen, and none of that is considered.", "series": ["Binding of HO₂⁻, to give M(III) with 2 × peroxide, at a net charge of +1", "Binding of L, with a charge of −1, to give Ga(III) with 2 × L, at a net charge of +1", "Binding of HO₂⁻, to give Ga(III) with n × peroxide, at a net charge of +3 − n"], "method": {"solvent": "There are two models of the water, both inside a continuum. The fuller one gives each solute 12 explicit outer waters, beyond any that are bound to its centre. The other has no outer waters. The continuum has no hydrogen bonds, and hydrates small or highly charged ions too weakly, so without outer waters a reaction that neutralises charge is often too favourable by many powers of ten.", "structures": "The learned potential OrbMol-v2, with a cheap continuum and corrections from DFT, searched the number of bound waters, the donors, the protons' places, the shape and the conformation. The lowest forms were then relaxed in B3LYP-D4 by PySCF, in C-PCM water with SMD's radii, with def2-SVP on H to F, def2-TZVP on heavier atoms (less the main groups' f functions), and diffuse functions on N, chalcogens and halogens. They were ranked by their free energy in ωB97M-V, the main method, less 8 kJ/mol for each bound water, which is our estimate of its gain from outer waters. The lowest was given outer waters, as were any close second and any likely form with one or two more bound waters, which may last only among outer ones. The lowest of those was then taken, by that method and the potential's vibrations, or by DFT's own where those were in doubt. It's used in every method. The model with no outer waters uses the form from which that cluster was begun, which needn't be its own lowest. Except under its clusters, a species is described below as it is with no outer waters.", "outer_waters": "The learned potential searched about 250 arrangements of the outer waters on that form, and B3LYP-D4 relaxed the whole of the likeliest cluster in which the solute keeps its protons and ligands. Its vibrations are from one-sided differences of DFT's forces, less the potential's estimate of their anharmonic error. A solute X has the chemical potential of X(H₂O)₁₂, less that of (H₂O)₁₂ at a twelfth of the liquid's concentration. One minimum so stands for the liquid's many arrangements. Bound waters may come off as it relaxes, which leaves more than 12 outer ones, and those further ones are subtracted at water's own chemical potential. The solute's conformation isn't searched again among the waters, so it may keep an inner hydrogen bond that they would really open. A free ligand, or an ion with only water's ligands, usually has the mean of two or three independent searches. Any CCSD(T) value with outer waters is ωB97M-V's, plus what CCSD(T) changes in the reaction without them, in which each proton is for this counted as H₃O⁺ less H₂O. There is none if a species has another form among the waters.", "free_energies": "All methods share the terms for nuclear motion: a rigid rotor with B3LYP-D4's unscaled harmonic vibrations, from differences of its forces, with Grimme's free-rotor entropy for modes under about 100 cm⁻¹. Small imaginary wavenumbers, which waters' nearly free turns often give, count as real. The terms include the spin's multiplicity and the symmetry number, which for a complex and its clusters is that of its donors on the nearest ideal polyhedron, halved if it's chiral and its ligand isn't. A linear complex has the whole molecule's, if that is larger. Other forms, conformers and orbital degeneracy aren't counted. Solutes are at 1 mol/L, and water is the pure liquid.", "energies": "Final energies are single points by PySCF, in the def2-TZVPD basis with density fitting, in SMD's continuum of water at 25 °C, with SMD18's radii for Br and I and at least 2 Å for each metal. Elements past Kr have def2's scalar-relativistic core potentials, and there is no other relativity, no spin–orbit coupling and no counterpoise correction. The second continuum is C-PCM, with 1.2 times the van der Waals radii (1.32 Å for H, and at least 2.4 Å for metals) and no surface tensions. The values in a vacuum are on the same structures. There most ions with two or more negative charges don't bind their last electrons, which only the basis holds in. CCSD(T) is a composite estimate of its basis limit in a vacuum, with ωB97M-V's solvation energy added: Hartree–Fock in quadruple zeta, MP2's correlation extrapolated from triple and quadruple zeta (both by PySCF), and Psi4's DLPNO-CCSD(T) less its local MP2 in triple zeta, with its normal cut-offs, but for a tight one on pairs and looser ones on triples. The bases are jun-cc-pV(n+d)Z for H, B to F and Al to Cl, cc-pwCVnZ for the d block, and aug-cc-pwCVnZ less its highest diffuse shell for the heavier p block, with core potentials from Cu on. The d block's outer cores and the heavier p block's d shells are correlated, and other cores are frozen. On 14 small reactions of ours, the local approximation was 0.014 eV (0.6% of their mean size) from canonical CCSD(T) on average, and at most 0.04 eV (3%), and bound every complex a little too weakly.", "water": "With outer waters, a water molecule's chemical potential is the step from (H₂O)₁₂ to (H₂O)₁₃, by the means of about 16 searches of each. Without them, it's that of one molecule in the continuum, at 55.34 mol/L.", "properties": "Charges, spins and Wiberg's bond orders are of ωB97M-V's orbitals in SMD, in intrinsic atomic orbitals that are built on the free atoms' Hartree–Fock orbitals. The frontier levels are that calculation's too, where the lowest empty one is often a diffuse state, and the dipole is about the centre of mass.", "tests": "Of 464 species that were searched again with twice the starts, 13 came out over 14 kJ/mol lower with outer waters, which is 2.5 powers of ten in a constant, and 13 as much higher. The largest fall was 25 kJ/mol. Of 925 searches of outer waters on ions that had several, 1 ended over 25 kJ/mol above their middle one, or the lower of two. Such a stray is left out, but wouldn't be noticed in a complex with a ligand, which nearly always has only one. In 189 reactions with no outer waters, ωB97M-V/def2-QZVPPD was 2.9 kJ/mol from the main method on average (4.2% of their free energies' mean size). In 189 reactions with no outer waters, ωB97M-V by Psi4 was 0.9 kJ/mol from the main method on average (1.3% of their free energies' mean size).", "runs": "The runs below include those on rival forms, whose warnings needn't apply to the forms that are used."}, "results": [{"model": "with 12 outer waters", "equation": "[Ga(HO₂)(H₂O)₅]²⁺ + HO₂⁻ ⇌ [Ga(HO₂)₂(H₂O)₄]⁺ + H₂O", "known_error": "Against 553 binding constants that were measured, or follow from measured constants, ωB97M-V's values with 12 outer waters were 2.5 powers of ten off on average (50% of their mean size), with a mean error of +1.8. The other methods' average misses were: PBE0-D3(BJ) 3.3, r²SCAN-D4 2.9, CCSD(T) 2.5 (on 131). Between like-charged cases that differ only in the ion or the ligand, the 2741 changes were off by 67% of their measured mean size, and 92% of the 1754 of a power of ten or more had the right sign. Within one oxidation state, the 2708 changes were off by 67% of their measured mean size, and 92% of the 1736 of a power of ten or more had the right sign. The check of ωB97M-V, whose marks were 2 powers of ten, 50% and 85%, was missed. For the 172 with a ligand that we class, like this one, as binding by two donors, the mean error was +2.3, with a standard deviation of 1.8. For the 137 with this case's charges, the mean error was +1.3, with a standard deviation of 2.0. For the 7 with this ion, the mean error was +3.3, with a standard deviation of 3.2. Too few have this ligand to give an error for those.", "scatter": "Independent searches of one solute's outer waters scatter by about 6 kJ/mol, which here is a standard deviation of about 1.5 in the value.", "log₁₀ K of binding": {"ωB97M-V": 6.0, "PBE0-D3(BJ)": 5.3, "r²SCAN-D4": 4.0, "CCSD(T)": 7.3}, "agreement": "The 4 methods agree in sign, and span 3.3, or 55% of ωB97M-V's value. They share the structures and the model of the water, whose errors aren't in that spread."}, {"model": "with no outer waters", "equation": "[Ga(HO₂)(H₂O)₅]²⁺ + HO₂⁻ ⇌ [Ga(HO₂)₂(H₂O)₄]⁺ + H₂O", "known_error": "Against 553 binding constants that were measured, or follow from measured constants, ωB97M-V's values with no outer waters were 9.3 powers of ten off on average (185% of their mean size), with a mean error of +9.3. The other methods' average misses were: PBE0-D3(BJ) 10.0, r²SCAN-D4 10.1, LC-ωPBE-D3(BJ) 10.4, CCSD(T) 9.1 (on 188). Between like-charged cases that differ only in the ion or the ligand, the 2741 changes were off by 121% of their measured mean size, and 93% of the 1754 of a power of ten or more had the right sign. Within one oxidation state, the 2708 changes were off by 120% of their measured mean size, and 93% of the 1736 of a power of ten or more had the right sign. The check of ωB97M-V, whose marks were 2 powers of ten, 50% and 85%, was missed. For the 172 with a ligand that we class, like this one, as binding by two donors, the mean error was +9.8, with a standard deviation of 4.6. For the 137 with this case's charges, the mean error was +7.7, with a standard deviation of 4.2. For the 7 with this ion, the mean error was +16.2, with a standard deviation of 8.6. Too few have this ligand to give an error for those.", "log₁₀ K of binding": {"ωB97M-V": 16.9, "PBE0-D3(BJ)": 17.3, "r²SCAN-D4": 18.0, "LC-ωPBE-D3(BJ)": 16.7, "CCSD(T)": 18.2}, "agreement": "The 5 methods agree in sign, and span 1.5, or 9% of ωB97M-V's value. They share the structures and the model of the water, whose errors aren't in that spread.", "in_another_continuum": {"ωB97M-V in C-PCM": 26.5}}], "free_energy's_parts_kJ_per_mol": {"ωB97M-V energy in a vacuum": -1074.9, "ωB97M-V SMD solvation": 956.9, "B3LYP-D4 nuclear motion, with spin and symmetry": 21.8, "total with no outer waters": -96.2, "ωB97M-V change to the model with outer waters": 61.9, "total with 12 outer waters": -34.3}, "species": [{"species": "[Ga(HO₂)(H₂O)₅]²⁺", "spin": "singlet", "coordination_number": 6, "shape": "octahedral", "opposite_each_other": ["H₂O and H₂O", "H₂O and H₂O", "H₂O and O of HO₂"], "bonds_to_the_centre": [{"donor": "O of HO₂", "B3LYP-D4_lengths_Å": [1.905], "ωB97M-V_bond_orders": [0.58]}, {"donor": "H₂O", "B3LYP-D4_lengths_Å": [2.016, 2.016, 2.017, 2.038, 2.053], "ωB97M-V_bond_orders": [0.38, 0.39, 0.39, 0.37, 0.36]}], "ωB97M-V_charges_e": {"Ga": 1.38, "HO₂": -0.55, "H₂O, on average": 0.23}, "the_ligands'_movable_protons_are_on": {"O": 1}, "most_positive_proton": {"on": "O", "ωB97M-V_charge_e": 0.455, "B3LYP-D4_bond_length_Å": 0.974}, "ωB97M-V_levels_eV": {"highest filled": -10.285, "lowest empty": 0.216}, "ωB97M-V_dipole_D": 9.33, "ωB97M-V_SMD_solvation_energy_kJ_per_mol": -998.5, "CCSD_T1_diagnostic": 0.0119, "B3LYP-D4_zero_point_energy_kJ_per_mol": 375.0, "symmetry_number": 4, "searched": {"relaxations by the learned potential": 396, "constitutions ranked by DFT": 24, "forms that DFT began to relax": 6}, "its_clusters_with_outer_waters": [{"hydrogen_bonds_given_to_the_outer_waters": 10, "hydrogen_bonds_taken_from_them": 2, "ωB97M-V_charge_on_them_e": 0.72, "B3LYP-D4_bonds_to_the_centre_Å": {"O of HO₂": [1.981], "H₂O": [1.998, 2.003, 2.006, 2.016, 2.02]}, "ωB97M-V_chemical_potential_less_that_with_no_outer_waters_kJ_per_mol": -69.4}]}, {"species": "HO₂⁻", "spin": "singlet", "the_ligands'_movable_protons_are_on": {"O": 1}, "most_positive_proton": {"on": "O", "ωB97M-V_charge_e": 0.394, "B3LYP-D4_bond_length_Å": 0.971}, "ωB97M-V_most_negative_donor's_charge_e": -0.85, "ωB97M-V_levels_eV": {"highest filled": -8.121, "lowest empty": 1.699}, "ωB97M-V_dipole_D": 3.72, "ωB97M-V_SMD_solvation_energy_kJ_per_mol": -365.7, "CCSD_T1_diagnostic": 0.021, "B3LYP-D4_zero_point_energy_kJ_per_mol": 34.9, "symmetry_number": 1, "searched": {"relaxations by the learned potential": 88, "constitutions ranked by DFT": 1, "forms that DFT began to relax": 3}, "its_clusters_with_outer_waters": [{"hydrogen_bonds_given_to_the_outer_waters": 1, "hydrogen_bonds_taken_from_them": 5, "ωB97M-V_charge_on_them_e": -0.4, "ωB97M-V_chemical_potential_less_that_with_no_outer_waters_kJ_per_mol": -34.4}, {"hydrogen_bonds_given_to_the_outer_waters": 1, "hydrogen_bonds_taken_from_them": 5, "ωB97M-V_charge_on_them_e": -0.4, "ωB97M-V_chemical_potential_less_that_with_no_outer_waters_kJ_per_mol": -32.3}, {"hydrogen_bonds_given_to_the_outer_waters": 1, "hydrogen_bonds_taken_from_them": 4, "ωB97M-V_charge_on_them_e": -0.36, "ωB97M-V_chemical_potential_less_that_with_no_outer_waters_kJ_per_mol": -36.6}]}, {"species": "[Ga(HO₂)₂(H₂O)₄]⁺", "spin": "singlet", "coordination_number": 6, "shape": "octahedral", "opposite_each_other": ["H₂O and H₂O", "H₂O and H₂O", "O of HO₂ and O of HO₂"], "bonds_to_the_centre": [{"donor": "O of HO₂", "B3LYP-D4_lengths_Å": [1.915, 1.916], "ωB97M-V_bond_orders": [0.56, 0.56]}, {"donor": "H₂O", "B3LYP-D4_lengths_Å": [2.064, 2.066, 2.072, 2.076], "ωB97M-V_bond_orders": [0.35, 0.35, 0.34, 0.34]}], "ωB97M-V_charges_e": {"Ga": 1.32, "HO₂, on average": -0.55, "H₂O, on average": 0.2}, "the_ligands'_movable_protons_are_on": {"O": 2}, "most_positive_proton": {"on": "O", "ωB97M-V_charge_e": 0.446, "B3LYP-D4_bond_length_Å": 0.973}, "ωB97M-V_levels_eV": {"highest filled": -10.053, "lowest empty": 0.44}, "ωB97M-V_dipole_D": 4.26, "ωB97M-V_SMD_solvation_energy_kJ_per_mol": -376.4, "CCSD_T1_diagnostic": 0.0131, "B3LYP-D4_zero_point_energy_kJ_per_mol": 354.3, "symmetry_number": 8, "searched": {"relaxations by the learned potential": 528, "constitutions ranked by DFT": 49, "forms that DFT began to relax": 10}, "other_forms": [{"form": "[Ga(HO₂)₂(H₂O)₃]⁺", "spin": "singlet", "shape": "trigonal bipyramidal", "donors": {"O of HO₂": 2, "H₂O": 3}, "the_ligands'_movable_protons_are_on": {"O": 2}, "free_energy_above_it_with_no_outer_waters_kJ_per_mol": {"ωB97M-V": 16.1, "PBE0-D3(BJ)": 11.1, "r²SCAN-D4": 18.8, "LC-ωPBE-D3(BJ)": 10.3}}], "B3LYP-D4_harmonic_wavenumbers_cm⁻¹": "40 48 98 119 121 139 147 169 177 193 199 204 213 265 278 289 297 313 336 351 358 403 407 476 478 507 549 621 652 665 687 794 815 942 945 1318 1327 1562 1567 1579 1580 3472 3476 3721 3722 3728 3731 3774 3779 3802 3804", "B3LYP-D4_atoms_Å": "Ga 0.000 0.000 0.000; O 1.259 -0.899 2.340; O 1.518 -0.719 0.922; O -1.986 1.891 -0.603; O -1.448 0.631 -1.083; O 1.352 0.516 -1.482; O 0.222 1.883 0.815; O -1.227 -0.585 1.556; O -0.324 -1.805 -0.972; H -0.575 -0.762 2.274; H -1.249 -2.104 -0.997; H 0.261 1.907 1.787; H 1.016 0.398 -2.388; H 1.664 -0.108 2.739; H -2.791 1.618 -0.128; H -1.826 0.108 1.882; H -0.619 2.324 0.552; H 0.189 -2.540 -0.593; H 2.221 0.079 -1.455", "its_clusters_with_outer_waters": [{"hydrogen_bonds_given_to_the_outer_waters": 8, "hydrogen_bonds_taken_from_them": 3, "ωB97M-V_charge_on_them_e": 0.44, "B3LYP-D4_bonds_to_the_centre_Å": {"O of HO₂": [1.933, 1.94], "H₂O": [2.016, 2.029, 2.05, 2.066]}, "ωB97M-V_chemical_potential_less_that_with_no_outer_waters_kJ_per_mol": -51.0}], "the_first_cluster's_B3LYP-D4_atoms_Å": "Ga 0.000 0.000 0.000; O 1.053 -0.636 2.589; O 1.421 -0.569 1.192; O -2.224 1.628 -0.686; O -1.377 0.586 -1.223; O 1.436 0.073 -1.413; O 0.348 1.981 0.471; O -1.320 -0.041 1.568; O -0.411 -1.902 -0.574; H -0.959 -0.591 2.285; H -1.349 -2.233 -0.564; H 0.737 2.083 1.390; H 1.125 0.101 -2.364; H 1.241 0.296 2.888; H -2.934 1.101 -0.255; H -2.258 -0.297 1.351; H -0.508 2.443 0.456; H 0.200 -2.610 -0.237; H 2.085 -0.691 -1.362; O 4.047 -0.506 1.105; H 3.047 -0.532 1.172; H 4.363 -1.137 1.769; O 3.167 -1.946 -1.192; H 3.694 -1.547 -0.468; H 2.621 -2.630 -0.740; O -2.004 -0.077 -3.667; H -2.498 0.645 -4.085; H -1.836 0.215 -2.719; O -2.987 -2.648 -0.747; H -3.266 -3.519 -0.426; H -3.172 -2.635 -1.727; O 4.198 2.022 2.204; H 4.420 2.654 1.503; H 4.237 1.133 1.772; O 1.547 1.981 2.836; H 1.308 2.571 3.590; H 2.516 2.096 2.661; O -3.724 -0.405 0.559; H -4.552 -0.472 1.059; H -3.611 -1.262 0.073; O 0.866 3.625 4.931; H 0.049 4.122 4.764; H 0.688 3.133 5.748; O -3.401 -2.399 -3.387; H -2.898 -1.562 -3.559; H -2.954 -3.078 -3.914; O 1.455 -3.650 0.228; H 1.364 -4.601 0.070; H 1.698 -3.547 1.186; O 0.713 0.127 -3.981; H -0.269 0.014 -4.008; H 1.073 -0.652 -4.433; O 2.169 -3.131 2.802; H 1.796 -2.225 2.905; H 1.739 -3.664 3.487"}], "run_times": ["a search by a learned potential (OrbMol-v2, with a cheap continuum), with single points by B3LYP-D4 in C-PCM water in PySCF, 4 runs (3 to 19 atoms): 18 to 301 s each on 8 vCPUs (AMD EPYC).", "relaxation of the likeliest forms by B3LYP-D4 in C-PCM water, in PySCF, 3 runs (19 atoms): 162 to 1,347 s each on 8 vCPUs (AMD EPYC).", "a search by a learned potential (OrbMol-v2, with a cheap continuum), with single points and forces by B3LYP-D4 in C-PCM water in PySCF, 4 runs (19 atoms): 217 to 447 s each on 8 vCPUs (AMD EPYC, Intel Xeon).", "relaxation of the likeliest forms by B3LYP-D4 in C-PCM water, in PySCF, 2 runs (3 atoms): 17 to 31 s each on 4 vCPUs (AMD EPYC).", "vibrations by B3LYP-D4 in C-PCM water, in PySCF, 2 runs (3 atoms): 5 to 7 s each on 4 vCPUs (AMD EPYC).", "def2-TZVPD single points in PySCF, in four functionals in SMD water, and in ωB97M-V also in C-PCM and a vacuum, 9 runs (3 to 19 atoms): 11 to 511 s each on 4 vCPUs (AMD EPYC).", "vibrations by B3LYP-D4 in C-PCM water, in PySCF, 3 runs (16 to 19 atoms): 180 to 325 s each on 16 vCPUs (AMD EPYC, Intel Xeon).", "a search of outer waters by a learned potential (OrbMol-v2, with a cheap continuum), 5 runs (39 to 55 atoms): 526 to 1,039 s each on 32 vCPUs (AMD EPYC, Intel Xeon).", "relaxation with outer waters by B3LYP-D4 in C-PCM water, in PySCF, 5 runs (39 to 55 atoms): 289 to 1,653 s each on 16 vCPUs (AMD EPYC, Intel Xeon).", "vibrations with outer waters by B3LYP-D4 in C-PCM water, in PySCF, 7 runs (39 to 55 atoms): 663 to 2,592 s each on 32 vCPUs (AMD EPYC, Intel Xeon).", "def2-TZVPD single points in PySCF, in three functionals in SMD water (55 atoms): 1,293 s on 16 vCPUs (AMD EPYC).", "def2-TZVPD single points in PySCF, in three functionals in SMD water, 3 runs (39 atoms): 1,070 to 1,214 s each on 8 vCPUs (AMD EPYC).", "def2-TZVPD single points in PySCF, in three functionals in SMD water (55 atoms): 528 s on 32 vCPUs (AMD EPYC)."]}